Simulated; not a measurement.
{"material": "YZn on N-terminated diamond(110)", "family": "contacts to diamond", "design": {"semiconductor": "diamond", "face": "(110)", "contact": "YZn", "termination": "N"}, "name": "YZn on N-terminated diamond(110)", "semiconductor": "diamond", "semiconductor_face": "(110)", "contact": "YZn", "contact_structure": "relaxed from COD 1541248", "contact_space_group": "Pm-3m", "spin": "none, so any magnetic order is left out", "terminating_element": "N", "segregated_element": null, "method": "Periodic cells of alternating semiconductor and contact, each with two interfaces and its own orientation of the contact, which takes the strain. The learned potential PET-MAD chose each cell's endings and arrangement. Our DFT code then relaxed all but the semiconductor's middle in r²SCAN (PAW, 480 eV). A barrier joins r²SCAN's Fermi level to the bulk's HSE06 band edges through the electrostatic potential in that middle, with spin–orbit coupling in the valence edge. It and the interface energy are means of the cell's two interfaces. The interface energy is against the bulk semiconductor and the strained contact, whose strain energy is the learned potential's, at the chemical potentials given, which are in the middle of any range that is left free, and against the pure element for any added atoms. That with no reservoir has each cell at the potentials that favour it least, of those that the two crystals allow. A relaxation has settled once its forces are under 0.12 eV/Å and the next step promises under 0.03 eV, or once they are under 0.35 eV/Å and two steps have gained under 0.03 eV.", "check_against_measurements": {"summary": "This method failed its comparison with measurements on such contacts. Against published hole barriers of 38 contacts on bare or terminated diamond, it was 0.62 eV off (root mean square), and 0.31 eV too high on average. The difference between two contacts or terminations was 0.66 eV off, which ties with the 0.67 eV of predicting none. Compounds and interface energies are unchecked. That comparison came before terminated faces were made to keep their order, and a rerun of most of those cases was no better. The calculated gap is 5.30 eV, against a measured 5.47 (as quoted by Baumann and Nemanich, Journal of Applied Physics 83, 2072, 1998). So these values are this method's, and aren't known to be a real contact's.", "properties": {}}, "notes": ["with one cell, the barrier is that of the arrangement found, and another search could give a different one", "every interface is clean and at 0 K; the search lets the outer 3 to 4 Å of each crystal mix, which for a reactive metal can take up most or all of the contact, as that may be only 11 Å thick", "the search is short and can miss the lowest arrangement, and the barriers have no image lowering or band bending", "the k-mesh is shifted to leave out the zone's centre, so states at a band's very edge aren't sampled; a negative barrier means that the Fermi level lies in the band, and its size is rough", "VASP supplied the band edges' small steps from the k-mesh to the true extrema, and the spin–orbit shift", "each face has one terminating atom for each of its outer atoms, and the search favoured arrangements that keep that layer on it under the contact"], "electron_barrier_eV": 2.68, "hole_barrier_eV": 2.62, "hse06_band_gap_eV": 5.3, "interface_energy_J_per_m2": 3.79, "interface_energy_with_no_reservoir_J_per_m2": 4.06, "values_are": "means over the cells", "cells_without_a_result": 0, "barrier_standard_error_eV": 0.17, "barrier_standard_error_is": "from the 0.17 eV by which such a contact's cells usually scatter", "chemical_potentials_against_the_elements_eV": {"C": 0.0, "Y": -0.41, "Zn": -0.41}, "cells": [{"contact_face": "(100)", "contact_strains_percent": [-0.1, -5.9], "area_angstrom2": 35.9, "formula": "C104N16Y12Zn9", "electron_barrier_eV": 2.68, "hole_barrier_eV": 2.62, "interface_energy_J_per_m2": 3.79, "k_mesh": [6, 4, 1], "largest_force_eV_per_angstrom": 0.323, "relaxation_settled": true, "thickest_mixed_layer_angstrom": 0.0, "contact_atoms": 21, "contact_atoms_over_3.6_angstrom_from_the_semiconductors": 15, "structure_from_the_learned_potential": {"lattice_angstrom": [[-5.035, 0.0, 0.0], [-2.518, -7.121, 0.0], [0.217, 0.884, 32.392]], "species": ["Zn", "Zn", "Zn", "Y", "Y", "Y", "N", "N", "N", "N", "N", "N", "N", "N", "C", "C", "C", "C", "C", "C", "C", "C", "C", "C", "C", "C", "C", "C", "C", "C", "C", "C", "C", "C", "C", "C", "C", "C", "C", "C", "C", "C", "C", "C", "C", "C", "C", "C", "C", "C", "C", "C", "C", "C", "C", "C", "C", "C", "C", "C", "C", "C", "C", "C", "C", "C", "C", "C", "C", "C", "C", "C", "C", "C", "C", "C", "C", "C", "C", "C", "C", "C", "C", "C", "C", "C", "C", "C", "C", "C", "C", "C", "C", "C", "C", "C", "C", "C", "C", "C", "C", "C", "C", "C", "C", "C", "C", "C", "C", "C", "C", "C", "C", "C", "C", "C", "C", "C", "N", "N", "N", "N", "N", "N", "N", "N", "Y", "Y", "Y", "Zn", "Zn", "Zn", "Y", "Y", "Y", "Zn", "Zn", "Zn", "Y", "Y", "Y"], "cartesian_positions_angstrom": [[-5.828, -5.198, -13.202], [-3.304, -2.728, -13.13], [-1.04, -0.488, -13.123], [-3.316, -5.142, -11.292], [-5.842, -2.962, -11.275], [-3.563, -0.316, -11.223], [-1.964, -4.284, -9.529], [-6.737, -5.603, -9.514], [-4.673, -4.24, -9.453], [-4.29, -5.504, -9.394], [-5.239, -0.811, -9.37], [-3.508, -1.834, -9.352], [-1.003, -1.833, -9.346], [-2.713, -0.818, -9.28], [-2.336, -3.557, -8.226], [-6.463, -6.258, -8.207], [-4.87, -3.524, -8.19], [-3.632, -2.647, -8.174], [-3.953, -6.231, -8.164], [-0.13, -0.018, -8.16], [-1.125, -2.626, -8.14], [-2.637, -0.022, -8.104], [-2.486, -4.455, -6.959], [-6.306, -5.342, -6.961], [-5.005, -4.443, -6.949], [-3.788, -5.333, -6.936], [-3.751, -1.783, -6.897], [-5.062, -0.896, -6.9], [-1.243, -1.781, -6.885], [-2.538, -0.896, -6.878], [-3.774, -2.68, -5.653], [-3.763, -6.229, -5.658], [-5.032, -3.564, -5.664], [-2.518, -3.566, -5.671], [-6.292, -6.228, -5.671], [-2.508, -7.118, -5.647], [-1.26, -2.682, -5.652], [-5.03, -7.114, -5.643], [-2.513, -4.448, -4.408], [-6.292, -5.338, -4.409], [-5.032, -4.454, -4.404], [-3.774, -1.78, -4.397], [-3.769, -5.334, -4.402], [-5.031, -0.9, -4.398], [-2.514, -0.896, -4.392], [-1.256, -1.784, -4.399], [-5.036, -3.561, -3.147], [-6.294, -6.231, -3.147], [-2.518, -3.561, -3.147], [-3.777, -6.231, -3.147], [-2.518, 0.0, -3.147], [-3.777, -2.67, -3.147], [0.0, 0.0, -3.147], [-1.259, -2.67, -3.147], [-3.777, -1.78, -1.888], [-5.036, -4.451, -1.888], [-1.259, -1.78, -1.888], [-2.518, -4.451, -1.888], [-3.777, -5.341, -1.888], [-2.518, -0.89, -1.888], [-6.294, -5.341, -1.888], [-5.036, -0.89, -1.888], [-2.518, 0.0, -0.629], [-3.777, -2.67, -0.629], [0.0, 0.0, -0.629], [-1.259, -2.67, -0.629], [-2.518, -3.561, -0.629], [-3.777, -6.231, -0.629], [-5.036, -3.561, -0.629], [-6.294, -6.231, -0.629], [-3.777, -5.341, 0.629], [-2.518, -0.89, 0.629], [-6.294, -5.341, 0.629], [-5.036, -0.89, 0.629], [-1.259, -1.78, 0.629], [-2.518, -4.451, 0.629], [-3.777, -1.78, 0.629], [-5.036, -4.451, 0.629], [-2.518, -3.561, 1.888], [-3.777, -6.231, 1.888], [-5.036, -3.561, 1.888], [-6.294, -6.231, 1.888], [0.0, 0.0, 1.888], [-1.259, -2.67, 1.888], [-2.518, 0.0, 1.888], [-3.777, -2.67, 1.888], [-1.259, -1.78, 3.147], [-2.518, -4.451, 3.147], [-3.777, -1.78, 3.147], [-5.036, -4.451, 3.147], [-6.294, -5.341, 3.147], [-5.036, -0.89, 3.147], [-3.777, -5.341, 3.147], [-2.518, -0.89, 3.147], [-5.032, -3.558, 4.393], [-2.526, -3.559, 4.397], [-5.036, -7.12, 4.397], [-6.292, -6.229, 4.402], [-1.256, -2.663, 4.396], [-3.784, -2.667, 4.399], [-3.78, -6.226, 4.43], [-7.556, -7.113, 4.427], [-2.53, -0.893, 5.65], [-6.29, -5.329, 5.651], [-1.252, -1.767, 5.657], [-5.025, -4.451, 5.66], [-2.533, -4.454, 5.654], [-3.791, -1.773, 5.664], [-5.036, -0.876, 5.709], [-3.782, -5.347, 5.714], [-2.5, -3.553, 6.872], [-1.277, -2.679, 6.87], [-2.507, -0.035, 6.897], [-6.297, -6.193, 6.898], [-5.022, -3.566, 6.913], [-3.798, -2.662, 6.92], [-7.511, -7.071, 7.03], [-3.82, -6.275, 7.036], [-1.444, -1.951, 8.063], [-2.328, -4.27, 8.067], [-2.435, -1.046, 8.094], [-6.38, -5.17, 8.097], [-3.792, -1.734, 8.137], [-5.021, -4.47, 8.137], [-4.186, -5.6, 8.308], [-4.64, -0.617, 8.306], [-5.67, -6.669, 9.865], [-5.589, -1.901, 10.025], [-3.232, -4.315, 10.027], [-3.167, -6.664, 11.874], [-5.744, -4.321, 11.872], [-3.074, -1.898, 11.876], [-5.652, -1.928, 13.724], [-5.684, -6.671, 13.685], [-3.169, -4.284, 13.736], [-3.124, -1.91, 15.558], [-3.198, -6.66, 15.544], [-5.675, -4.303, 15.547], [-5.66, -1.924, 17.381], [-5.72, -6.66, 17.371], [-3.147, -4.289, 17.411]]}, "structure_relaxed_in_r2scan": {"lattice_angstrom": [[-5.035, 0.0, 0.0], [-2.518, -7.121, 0.0], [0.142, 0.725, 32.526]], "species": ["Zn", "Zn", "Zn", "Y", "Y", "Y", "N", "N", "N", "N", "N", "N", "N", "N", "C", "C", "C", "C", "C", "C", "C", "C", "C", "C", "C", "C", "C", "C", "C", "C", "C", "C", "C", "C", "C", "C", "C", "C", "C", "C", "C", "C", "C", "C", "C", "C", "C", "C", "C", "C", "C", "C", "C", "C", "C", "C", "C", "C", "C", "C", "C", "C", "C", "C", "C", "C", "C", "C", "C", "C", "C", "C", "C", "C", "C", "C", "C", "C", "C", "C", "C", "C", "C", "C", "C", "C", "C", "C", "C", "C", "C", "C", "C", "C", "C", "C", "C", "C", "C", "C", "C", "C", "C", "C", "C", "C", "C", "C", "C", "C", "C", "C", "C", "C", "C", "C", "C", "C", "N", "N", "N", "N", "N", "N", "N", "N", "Y", "Y", "Y", "Zn", "Zn", "Zn", "Y", "Y", "Y", "Zn", "Zn", "Zn", "Y", "Y", "Y"], "cartesian_positions_angstrom": [[-5.763, -5.041, -13.272], [-3.212, -2.575, -13.201], [-0.894, -0.315, -13.161], [-3.231, -4.977, -11.371], [-5.696, -2.868, -11.333], [-3.417, -0.071, -11.317], [-1.97, -4.263, -9.513], [-6.712, -5.586, -9.498], [-4.625, -4.224, -9.471], [-4.3, -5.526, -9.46], [-5.159, -0.872, -9.354], [-3.599, -1.787, -9.347], [-0.997, -1.842, -9.345], [-2.73, -0.816, -9.32], [-2.335, -3.542, -8.24], [-6.447, -6.247, -8.206], [-4.861, -3.537, -8.198], [-3.636, -2.637, -8.158], [-3.939, -6.233, -8.206], [-0.117, -0.025, -8.158], [-1.114, -2.64, -8.146], [-2.632, -0.025, -8.127], [-2.486, -4.441, -6.969], [-6.31, -5.338, -6.956], [-5.008, -4.446, -6.956], [-3.789, -5.333, -6.952], [-3.754, -1.776, -6.888], [-5.059, -0.887, -6.894], [-1.235, -1.782, -6.888], [-2.531, -0.896, -6.881], [-3.779, -2.681, -5.659], [-3.769, -6.229, -5.676], [-5.038, -3.57, -5.67], [-2.52, -3.566, -5.675], [-6.289, -6.23, -5.676], [-2.512, -7.122, -5.651], [-1.261, -2.682, -5.658], [-5.028, -7.118, -5.654], [-2.506, -4.454, -4.411], [-6.285, -5.344, -4.415], [-5.028, -4.454, -4.41], [-3.772, -1.782, -4.403], [-3.767, -5.342, -4.413], [-5.033, -0.893, -4.394], [-2.516, -0.886, -4.399], [-1.259, -1.783, -4.405], [-5.036, -3.561, -3.147], [-6.294, -6.231, -3.147], [-2.518, -3.561, -3.147], [-3.777, -6.231, -3.147], [-2.518, 0.0, -3.147], [-3.777, -2.67, -3.147], [0.0, 0.0, -3.147], [-1.259, -2.67, -3.147], [-3.777, -1.78, -1.888], [-5.036, -4.451, -1.888], [-1.259, -1.78, -1.888], [-2.518, -4.451, -1.888], [-3.777, -5.341, -1.888], [-2.518, -0.89, -1.888], [-6.294, -5.341, -1.888], [-5.036, -0.89, -1.888], [-2.518, 0.0, -0.629], [-3.777, -2.67, -0.629], [0.0, 0.0, -0.629], [-1.259, -2.67, -0.629], [-2.518, -3.561, -0.629], [-3.777, -6.231, -0.629], [-5.036, -3.561, -0.629], [-6.294, -6.231, -0.629], [-3.777, -5.341, 0.629], [-2.518, -0.89, 0.629], [-6.294, -5.341, 0.629], [-5.036, -0.89, 0.629], [-1.259, -1.78, 0.629], [-2.518, -4.451, 0.629], [-3.777, -1.78, 0.629], [-5.036, -4.451, 0.629], [-2.518, -3.561, 1.888], [-3.777, -6.231, 1.888], [-5.036, -3.561, 1.888], [-6.294, -6.231, 1.888], [0.0, 0.0, 1.888], [-1.259, -2.67, 1.888], [-2.518, 0.0, 1.888], [-3.777, -2.67, 1.888], [-1.259, -1.78, 3.147], [-2.518, -4.451, 3.147], [-3.777, -1.78, 3.147], [-5.036, -4.451, 3.147], [-6.294, -5.341, 3.147], [-5.036, -0.89, 3.147], [-3.777, -5.341, 3.147], [-2.518, -0.89, 3.147], [-5.024, -3.554, 4.395], [-2.517, -3.557, 4.398], [-5.033, -7.119, 4.399], [-6.289, -6.222, 4.405], [-1.247, -2.662, 4.405], [-3.775, -2.664, 4.402], [-3.776, -6.23, 4.43], [-7.551, -7.106, 4.42], [-2.522, -0.904, 5.64], [-6.28, -5.319, 5.646], [-1.24, -1.768, 5.659], [-5.021, -4.438, 5.657], [-2.526, -4.453, 5.653], [-3.787, -1.779, 5.662], [-5.028, -0.869, 5.7], [-3.778, -5.346, 5.709], [-2.488, -3.553, 6.879], [-1.269, -2.673, 6.879], [-2.516, -0.051, 6.892], [-6.294, -6.181, 6.89], [-5.014, -3.569, 6.921], [-3.783, -2.66, 6.918], [-7.503, -7.074, 7.03], [-3.823, -6.278, 7.03], [-1.448, -1.954, 8.076], [-2.317, -4.277, 8.075], [-2.443, -1.037, 8.09], [-6.355, -5.19, 8.085], [-3.761, -1.738, 8.126], [-5.043, -4.483, 8.133], [-4.196, -5.626, 8.31], [-4.606, -0.594, 8.313], [-5.66, -6.668, 9.926], [-5.595, -1.855, 10.042], [-3.212, -4.356, 10.04], [-3.159, -6.663, 11.921], [-5.71, -4.298, 11.914], [-3.086, -1.919, 11.916], [-5.641, -1.92, 13.771], [-5.679, -6.668, 13.713], [-3.154, -4.292, 13.777], [-3.103, -1.919, 15.604], [-3.195, -6.661, 15.608], [-5.66, -4.298, 15.603], [-5.633, -1.91, 17.453], [-5.703, -6.673, 17.405], [-3.135, -4.29, 17.471]]}}], "notes_on_the_results": {"notes": ["the search could add or remove atoms at the chemical potentials given, as if from a reservoir, and the interface energy includes what that gained; had the two crystals been their only source, with pure elements left over, the same cells would give 4.06 J/m², or less if those elements reacted in turn"]}, "run_times": ["structure search with the learned potential PET-MAD, 3 runs (141 to 240 atoms): 763 to 1,181 s each on 16 vCPUs (AMD EPYC, Intel Xeon).", "r²SCAN relaxation in our DFT code (141 atoms): 714 s on 16 vCPUs (AMD EPYC).", "r²SCAN single point in our DFT code (141 atoms): 265 s on 16 vCPUs (AMD EPYC)."]}